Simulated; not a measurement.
{"formula": "SrGe2P2", "space_group": "P4_2mc", "property": "point defect", "of": {"defect": "Se on P's site"}, "method": {"name": "HSE06 supercell at one k-point, with the atoms held where r²SCAN left them after a search in PBEsol, and corrected for its size", "program": "VASP 6.6.1, with our DFT code for the band gap and the permittivities, and pydefect 0.10.1 for the correction"}, "notes": ["Charges from +3 to −1 were calculated, in a supercell of 60 atoms whose images lie 10.7 Å apart. There, at one mean-value k-point, away from Γ, VASP relaxed 14 defect structures with PBEsol, and then, with r²SCAN, the best at each charge that the defect held. A relaxation stops, often at its first step in the second functional, once it is predicted to gain under 4 meV more in the first or 8 meV in the second, and that gain is counted. One that runs out of steps may have up to 50 meV left. The size correction (after Kumagai and Oba) uses a static permittivity of 17 to 21 by axis.", "Only the nearest neighbours are listed, so longer bonds may be left out.", "A shallow level's depth isn't the hybrid's own, since the model takes its mass and permittivity from the study in r²SCAN."], "caution": "Some of these results are doubtful; see the notes after them.", "values": {"host_band_gap_eV": 1.12, "stable_charges": [1, 0], "transition_levels": [{"charges": "+1/0", "above_valence_band_eV": 1.11, "below_conduction_band_eV": 0.01, "kind": "shallow donor"}]}, "structure": {"cell": {"a": 7.532, "c": 8.321}, "sites": [["Sr", "2a", 0, 0, 0], ["Sr", "2c", 0, 0.5, 0.0297], ["Ge", "4e", 0.1655, 0.5, 0.6195], ["Ge", "4e", 0.3301, 0.5, 0.3674], ["P", "8f", 0.2302, 0.2433, 0.7603]], "relaxed_in": "r²SCAN", "starting_structure": "a guess, made by putting other elements into another crystal's structure, and relaxing or resizing it with learned potentials"}, "ground_state": {"method": "r²SCAN", "program": "our DFT code", "energy_above_hull_meV_per_atom": 21, "magnetic_order": "none"}, "notes_on_the_results": {"notes": ["VASP then ran HSE06 on two of the defect's structures and on the perfect cell, with the atoms held. Those are the states that were stable in r²SCAN or might become so, and the hybrid hasn't tested any other charge. The valence-band top is the perfect cell's highest level, moved by r²SCAN's step from its k-point to the true top, and the gap of 1.1 eV is HSE06's by our DFT code.", "As the Fermi level rises through the gap, the defect's charge goes from +1 to 0. (+1/0) is shallow: no deeper state of its electron was found, and a hydrogen-like model with a calculated band mass of 0.35 free-electron masses binds it by roughly 0.013 eV. No negative state was found to be stable in the gap.", "Counting from the valence-band top, the study from r²SCAN's energies, in the same gap, has (+1/0) shallow, about 0.013 eV from the conduction-band bottom by a hydrogen-like model.", "At a charge of +1, it has 2 Ge at 2.46 Å, where P had 2 Ge at 2.31 Å.", "In HSE06 some of the charge is in a band at a charge of 0, so that state is left out.", "At a charge of −1 the extra electrons spread widely from each of the search's usual starting structures that settled in PBEsol, whose conduction band lies too low. So three distorted starting structures were relaxed again at a k-point where that band lies 0.37 eV higher. The lowest structure that kept those electrons localised gave no such state back at the usual k-point, with its atoms held. A DX centre isn't ruled out.", "These further numbers aren't settled. A state at a charge of 0 isn't counted, since some of the charge is in a band. If it is counted, then by HSE06's own states, at +1 and 0, (+1/0) lies 0.07 eV below the conduction-band bottom. The energy of so spread an electron depends on the cell. At its one k-point, the perfect crystal's lowest empty level lies 0.18 eV above the conduction-band bottom, and the electron gains up to 0.09 eV by exchange with itself.", "The remaining notes are on the crystal's structure and ground state.", "At its size, the gap in r²SCAN is typically 20 to 40% too narrow, by our tests, and can be under half the real one."], "on_the_method": {"known_error": "Twenty donors' levels were 0.13 eV from measured ones on average, but the eight deeper than 0.1 eV were 0.3 off and the worst 1.2."}}, "run_times": {"this_property": ["Our DFT code, r²SCAN single point (20 atoms, 3×3×3 k-mesh): 15 s on 4 vCPUs (AMD EPYC).", "Our DFT code, HSE06 single point with band energies (20 atoms, 32 k-points, bands at 2 k-points): 2.7 min on 16 vCPUs (AMD EPYC).", "Our DFT code, r²SCAN single point with band energies (20 atoms, 54 k-points, bands at 4 k-points): 21 s on 4 vCPUs (AMD EPYC).", "Our DFT code, r²SCAN DFPT Γ-point phonons, permittivity and Born charges with their ground state (20 atoms, 48 k-points, 6×6×6 k-mesh for the density and further k-points of its own for the field's response): 3.0 min on 16 vCPUs (Intel Xeon).", "pydefect, finite-size charge corrections, 15 runs: 2 to 3 s each on 4 vCPUs, summing to 39 s.", "Its runs, timed or not, include those on the perfect crystal, and the semilocal search for the defect's structures."]}}